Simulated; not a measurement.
{"step": "Ir(MeCp)(chd)* + O* → Ir(MeCp)* + cyclo[CH(O)CHCH2CH2CHCH]*", "abbreviations": {"MeCp": "methylcyclopentadienyl, C6H7", "chd": "1,3-cyclohexadiene, C6H8"}, "face": "Ir(100)", "about": "Part of a network of reactions for the thermal atomic layer deposition of Ir on itself. The slab was cut from the crystal at rev-vdW-DF2's lattice (a = 3.859 Å), and is 7.7 Å thick, with its lowest 60% of atoms held. In rev-vdW-DF2 its surface energy is 22% above that of the lowest face that was tried, (111). In rev-vdW-DF2's tests of this slab with Cl, CO and an adatom, a finer k-mesh than the energies' moved an energy of adsorption by up to 0.009 eV (0.5%), a wider cell (where the site was the same) by 0.02 eV (0.9%), and more held layers by 0.06 eV (3.3%), where the percentages are of those energies' mean size. This face is as it was cut. A real clean Ir(100) takes on a denser, nearly hexagonal top layer, which many adsorbates undo, and which wasn't calculated.", "method": "Plane-wave PAW DFT in our DFT code. rev-vdW-DF2 made the structures and vibrations, from starts that learned potentials proposed, and r²SCAN+rVV10, optB88-vdW and RPBE are single points on those structures. optB88-vdW is close kin to rev-vdW-DF2, so their agreement shows little, and RPBE has no dispersion, so it binds large fragments too weakly. A star marks what is adsorbed. Each fragment is alone in its cell on a clean face, where a film that grows is crowded and rough. Energies are electronic, with no zero-point energy unless they say so. The slab is Ir125, with its lowest 75 atoms held, in a cell of 1.86 nm² by 30 Å, with a dipole correction. Its k-mesh is 2×2 shifted for structures and 3×3 shifted for energies, which are extrapolated from a Gaussian smearing of 0.2 eV. Each energy had a search for lower electronic states. rev-vdW-DF2's also tested for a magnet, and the other methods have spin only where it found one. Wavenumbers are with the slab held still, so by the reduced mass the stretch of a bond to one of its atoms is too low, by up to about half where that atom is much the lighter. Reactants and products are each at their lowest found, and apart, from runs that aren't among those timed here. For a metal complex that any cycle doses, a whole silane, H2, O2, O3 and N2O, that is only among the forms in which it lands from the gas. Atoms count as bonded within 1.22 times the sum of their covalent radii plus 0.1 Å, and hollows of different stacking aren't told apart.", "search": "The learned potential PET-MAD began 64 scans, and refined the lowest. Another learned potential climbed from 32 copies of the lowest tops. A second search began from a low pose of Ir(MeCp)(chd)* that DFT had relaxed. DFT tried 3 of the lowest paths, and a lower one may exist. Moves between sites and conformers are taken to be faster than the step. One calculator jumped between all these structures, which is the likely cause of any warning on its trajectory's energy.", "known_errors": ["Against 15 barriers of small molecules on Ru, Rh, Ir and NiAl, derived from measurements (three are those of functionals that match molecular beams, one of them RPBE), the mean absolute error was 0.41 eV (46% of the mean size) in rev-vdW-DF2, 0.50 (55%) in r²SCAN+rVV10, 0.35 (39%) in optB88-vdW and 0.16 (18%) in RPBE. On average rev-vdW-DF2 put the 7 from the gas 0.56 eV (77%) too low, the 5 splittings on the surface 0.29 eV (31%) too low and the 3 recombinations 0.28 eV (22%) too high. In rev-vdW-DF2, 29 differences between them of over 0.2 eV (0.87 on average) were 58% off, and 86% had the right sign. So rev-vdW-DF2 missed our pass mark (0.2 eV and 25%, with differences under 50% off and 85% right in sign). RPBE met it. Trends between faces are barely tested. No measured case had a halogen, a precursor or a large ligand, or was on Mo or a silicide.", "In all 26 whole reactions that were checked against tabulated enthalpies (of metal halides, carbonyls and RuO₄), all four methods put the way from the gaseous precursor to the film too far uphill, by a mean 1.6 to 1.9 eV a molecule (47% to 57% of the mean size). Their spread doesn't show this error, and how it's shared among the steps is unknown.", "A random 162 steps were searched again on PET-MAD alone, about three times as hard and from another seed. In rev-vdW-DF2 its top was over 0.1 eV lower (about 14% of a typical barrier) in 24, and that much higher in 11. Only 10 of the lower ones were converged saddles that lead to the products, and those were at most 0.5 eV lower.", "As a test of the program alone, VASP made r²SCAN+rVV10 single points on the same structures for 1099 steps of smaller fragments without spin. Its barriers differed from our DFT code's by a mean 0.004 eV (0.6% of their mean size), and by at most 0.03."], "outcome": "On the lowest proposed path DFT couldn't converge this step's saddle, so the barrier is only an estimate, which may be too high or too low. The top is no stationary point: DFT relaxed it with its reacting coordinates held where PET-MAD's path was highest, and with springs on any other bond within the adsorbate that was about to part. ", "reaction_energy_eV": {"rev-vdW-DF2": -0.73, "r²SCAN+rVV10": -0.89, "optB88-vdW": -0.79, "RPBE": -0.99, "range": "0.26 eV, 31% of their mean size (0.16 eV without RPBE)", "signs": "agree"}, "in_rev-vdW-DF2": {"apart": {"Ir(MeCp)(chd)*": "Ir to 4 Ir; C to 1 Ir (×4)", "O*": "O to 2 Ir", "Ir(MeCp)*": "Ir to 4 Ir", "cyclo[CH(O)CHCH2CH2CHCH]*": "O to 2 Ir; C to 1 Ir (×3)"}, "at_the_top": {"bonds_to_the_slab_Å": {"Ir1–Ir(s)": [2.51, 2.56, 2.59, 2.67], "C6–Ir(s)": [2.13], "C7–Ir(s)": [2.11], "C9–Ir(s)": [2.24], "C13–Ir(s)": [2.25], "C17–Ir(s)": [2.23], "O29–Ir(s)": [1.91, 1.97]}, "own_bonds_Å": {"C2–C6": 1.52, "C6–C7": 1.51, "C7–C9": 1.5, "Ir1–C11": 2.05, "C9–C11": 1.5, "C6–C13": 1.5, "C11–C13": 1.51, "C15–C17": 1.48, "Ir1–C19": 2.21, "C17–C19": 1.49, "C19–C21": 1.52, "C21–C24": 1.53, "C15–C27": 1.35, "C24–C27": 1.5}, "bader_charge_e": -0.87, "bader_charges_e": {"Ir1": 0.2, "C2": 0.03, "C6": -0.08, "C7": -0.11, "C9": -0.09, "C11": -0.1, "C13": -0.1, "C15": -0.05, "C17": -0.09, "C19": -0.1, "C21": 0.05, "C24": 0.04, "C27": -0.04, "O29": -0.76}, "work_function_eV": {"clean": 5.81, "with_it": 4.84}, "d_band_centre_of_the_bonded_atoms_when_clean_eV": -2.03, "largest_move_of_a_slab_atom_Å": 0.31, "wavenumbers_cm-1": "4i 62 99 109 114 123 125 140 146 173 186 210 221 257 274 301 320 345 389 390 391 492 501 532 534 541 576 613 675 683 731 746 810 815 858 861 878 889 898 901 909 928 932 951 954 974 984 997 1000 1025 1050 1071 1076 1125 1146 1163 1173 1190 1209 1232 1261 1273 1286 1314 1326 1342 1367 1411 1415 1418 1432 1577 2874 2888 2891 2893 2905 2945 2946 2952 2959 2967 2976 3007 3033 3042 3066"}}, "notes": ["Whatever has over nine atoms other than H is in a wider cell than the rest. Each energy is taken against its own cell's clean slab."], "doubts": ["Some of these results are doubtful; see the notes after them."], "notes_on_the_results": {"doubts": ["Ir(MeCp)(chd)* has a ring that lies on the slab, and holds its Ir by only one carbon, so it's well on the way to splitting."]}, "run_times": ["a search for a fragment's poses with the learned potential PET-MAD (153 atoms): 2,075 s on 16 vCPUs (Intel Xeon).", "a search for a step's saddles with the learned potential PET-MAD, 2 runs (154 atoms): 9,647 to 10,695 s each on 16 vCPUs (Intel Xeon).", "rev-vdW-DF2 search for a saddle and its ends in our DFT code, with the learned potential PET-MAD choosing the steps, 2 runs (154 atoms): 2,652 to 23,950 s each on 16 vCPUs (AMD EPYC).", "rev-vdW-DF2 relaxation of a slab in our DFT code (125 atoms): 186 s on 16 vCPUs (Intel Xeon).", "a run of our DFT code that needed more memory, 2 runs (125 to 154 atoms): 231 to 431 s each on 16 vCPUs (AMD EPYC, Intel Xeon).", "rev-vdW-DF2 single point on a slab in our DFT code, with a search for lower electronic states, 2 runs (125 to 154 atoms): 959 to 1,050 s each on 32 vCPUs (AMD EPYC, Intel Xeon).", "r²SCAN+rVV10 single point on a slab in our DFT code, with a search for lower electronic states, 2 runs (125 to 154 atoms): 859 to 1,051 s each on 16 vCPUs (Intel Xeon).", "optB88-vdW single point on a slab in our DFT code, with a search for lower electronic states, 2 runs (125 to 154 atoms): 213 to 329 s each on 16 vCPUs (AMD EPYC, Intel Xeon).", "RPBE single point on a slab in our DFT code, with a search for lower electronic states, 2 runs (125 to 154 atoms): 152 to 411 s each on 16 vCPUs (AMD EPYC, Intel Xeon).", "rev-vdW-DF2 single point on a slab in our DFT code, with a search for lower electronic states (125 atoms): 294 s on 16 vCPUs (Intel Xeon).", "searches for saddles and their ends with a learned potential, and not DFT (154 atoms): 35 s on one shared H100.", "rev-vdW-DF2 relaxation of a held top in our DFT code, with the learned potential PET-MAD choosing the steps (154 atoms): 302 s on 16 vCPUs (Intel Xeon).", "rev-vdW-DF2 force constants of an adsorbate by finite differences in our DFT code, 5 runs (154 atoms): 1,492 to 3,518 s each on 16 vCPUs (AMD EPYC, Intel Xeon)."]}